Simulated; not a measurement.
{"formula": "SeS", "space_group": "C2", "property": "spontaneous polarisation and its reversal", "method": {"name": "r²SCAN+rVV10, with a search for a non-polar structure from which the Berry phase could be followed, at 0 K", "program": "The DFT code, with our own scripts for that search", "known_error": "In our tests on eight crystals a second program repeated the reference's energy within about 4 meV per atom, but those references all had sound paths to their crystals, and lay less than 200 meV per atom above them."}, "notes": ["The reference was relaxed with its symmetry held, and is given with its own axes, origin and order of sites.", "The search went on to far references, which take a large shear, or a shift of over 1.2 Å for some atom or 0.56 Å as a root mean square.", "Of six far references that were found, DFT was given only the two that a learned potential, PET-OMat, chose after relaxing each itself. No value here is the potential's.", "The remaining notes are on the crystal's structure and ground state.", "The gap in r²SCAN+rVV10 is typically 20 to 30% too narrow, by our tests."], "caution": "Some of these results are doubtful; see the notes after them.", "values": {"spontaneous_polarisation_μC_per_cm2": null, "switching_barrier_upper_bound_meV_per_atom": null, "polar_well_depth_upper_bound_meV_per_atom": null, "ideal_switching_field_upper_bound_MV_per_cm": null, "reference_energy_above_the_crystal_meV_per_atom": 130, "reference_structure": {"space_group": "C2/m", "cell": {"a": 5.296, "b": 7.887, "c": 4.45, "beta": 107.91}, "sites": [["Se", "4e", 0.25, 0.25, 0], ["S", "4i", 0.1944, 0, 0.6209]]}}, "structure": {"cell": {"a": 5.407, "b": 8.288, "c": 4.858, "beta": 94.71}, "sites": [["Se", "4c", 0.1917, 0, 0.4232], ["S", "4c", 0.171, 0.7974, 0.0883]], "relaxed_in": "r²SCAN+rVV10", "starting_structure": "a calculated one from the Alexandria database"}, "ground_state": {"method": "r²SCAN+rVV10", "program": "dft", "energy_above_hull_meV_per_atom": 46, "magnetic_order": "none"}, "notes_on_the_results": {"notes": ["No polarisation or barrier is given. The reference is a non-polar structure halfway to the reversed crystal, but it has no gap, or one under 0.15 eV, in r²SCAN+rVV10 (whose gaps are usually too narrow). Each atom is taken straight to a nearby place of its kind in the reversed copy, so routes on which a group turns far, and most on which layers slide, aren't tried.", "Another reference, in space group C2/m, lies 266 meV per atom above the crystal. It gives no polarisation, since it has no gap, or one under 0.15 eV, in r²SCAN+rVV10 (whose gaps are usually too narrow).", "With no path to it, a reference this high says little of how firmly the crystal is polar, and no depth is given for the polar well.", "A far one, in space group C222, lies 247 meV per atom above the crystal. It gives no polarisation, since it has no gap, or one under 0.15 eV, in r²SCAN+rVV10 (whose gaps are usually too narrow)."]}, "run_times": {"this_property": ["r²SCAN+rVV10 relaxation, 7 runs (4 atoms): from 12 s (96 k-points, 11 steps) to 25 s (480 k-points, 16 steps) on 4 vCPUs (AMD EPYC), summing to 2.3 min.", "r²SCAN+rVV10 relaxation, 6 runs (4 atoms): from 13 s (432 k-points, 9 steps) to 45 s (2,704 k-points, 9 steps) on 16 vCPUs (AMD EPYC), summing to 2.4 min.", "The learned potential PET-OMat, screening of polarisation-switching paths (4 atoms, 6 paths): 19 s on 4 vCPUs (Intel Xeon).", "Together these used 48 vCPU-minutes."]}}